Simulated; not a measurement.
{"formula": "MgZrBi", "space_group": "P4/nmm", "property": "electron–phonon coupling and superconductivity", "method": {"name": "Harmonic phonons and their coupling to the electrons by linear response in r²SCAN, without spin–orbit coupling, and then the isotropic Eliashberg equations, with an assumed μ* of 0.13, the conventional value (arXiv:cond-mat/9604124), which we take at the phonons' root mean square energy", "program": "dft", "known_error": "In our tests on 39 superconductors it gave 0.3 to 5.5 times the measured transition temperature, and typically 1.3 times, on 20 its λ was typically 1.5 times the value inferred from experiment, and a few metals that hardly superconduct, or don't, got transitions of up to 12 K."}, "notes": ["The mesh of phonons stands for a supercell 12 Å wide. The electrons' smearing of 0.4 eV, with which the phonons were calculated, can hide a weak charge-density wave. For the sums over the Fermi surface, the phonons and their coupling were interpolated onto a much denser mesh.", "Spin–orbit coupling is left out, which may matter with Bi.", "A transition temperature of zero means that none was found down to 0.1 K."], "caution": "Some of these results are doubtful; see the notes after them.", "structure": {"origin_choice": 2, "cell": {"a": 4.405, "c": 7.555}, "sites": [["Mg", "2c", 0.25, 0.25, 0.3106], ["Zr", "2a", 0.75, 0.25, 0], ["Bi", "2c", 0.25, 0.25, 0.7045]], "relaxed_in": "r²SCAN", "starting_structure": "a calculated one from the Alexandria database"}, "values": {"electron_phonon_coupling_lambda": 0.11, "lambda_by_the_element_that_moves": {"Mg": 0.02, "Zr": 0.05, "Bi": 0.03}, "three_lowest_branches_share_of_lambda_percent": 19, "most_strongly_coupled_share_of_the_zone_that_gives_half_of_lambda_percent": 32, "superconducting_temperature_K": 0.0, "superconducting_temperature_at_other_mu_star_K": {"0.10": 0, "0.16": 0}, "superconducting_temperature_anisotropic_K": 0.0, "sommerfeld_coefficient_with_phonon_enhancement_mJ_per_K2_per_mol_of_formula_units": 1.8, "states_of_both_spins_at_fermi_level_per_eV_per_atom": 0.23, "plasma_energy_eV": 2.9, "root_mean_square_fermi_speed_1e6_m_per_s": 0.59, "coupling_weighted_logarithmic_mean_phonon_energy_meV": 15, "coupling_weighted_root_mean_square_phonon_energy_meV": 18, "lambda_times_mean_square_phonon_energy_meV2": 37, "phonon_energy_below_which_half_of_lambda_lies_meV": 19, "highest_phonon_energy_meV": 31}, "ground_state": {"method": "r²SCAN", "program": "dft", "energy_above_hull_meV_per_atom": 0, "magnetic_order": "none"}, "notes_on_the_results": {"notes": ["The density of states is averaged over much less than 0.1 eV, and a mean over that range differs from it.", "With an eighth of the points on the mesh for the Fermi surface, λ comes out 4% higher. The full mesh's density of states is within 3% of the converged one. The phonons' own mesh wasn't refined. At q = (0, 0, 0.5), q = (0.5, 0, 0.5) and q = (0.5, 0.5, 0.5) in the reciprocal axes of the cell that is given, where a distortion would double the primitive cell, the phonons are merely interpolated, so an instability there could be missed."]}, "run_times": {"this_property": ["r²SCAN single point, 2 runs (6 atoms): 5 s (75 k-points) and 12 s (576 k-points) on 4 vCPUs (Intel Xeon).", "r²SCAN relaxation (6 atoms, 294 k-points, 2 steps): 6 s on 4 vCPUs (Intel Xeon).", "r²SCAN DFPT electron–phonon coupling with its ground state, Boltzmann resistivity and Eliashberg equations (6 atoms, 216 k-points, 8-point q-mesh, 8,000-point fine k- and q-mesh): 45 min on 16 vCPUs (Intel Xeon).", "Together these used 12 vCPU-hours."]}}